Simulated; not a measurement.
{"formula": "CdZn7Se8", "space_group": "F-43m", "property": "vacancy", "of": {"defect": "Cd vacancy", "charge": 0}, "method": {"name": "r²SCAN supercell, relaxed in a fixed cell", "program": "dft", "known_error": "In 25 pure metals the vacancy's energy was 0.3 eV from the measured one on average and up to 1.1 eV off, and five vacancies other than O's in compounds with a gap were 0.2 to 1.1 eV too low; no alloy or metallic compound was checked, and of magnetic compounds only two oxides, whose O vacancies were 0.3 and 0.9 eV too high."}, "notes": ["It is in a supercell of 64 atoms that repeats every 11.5 Å.", "In the compound the chemical potential of Cd is at most its element's, and wherever it is lower, the vacancy costs less by as much.", "A hybrid might put the form with bonded anions lowest, since a functional without exact exchange favours holes that are spread out. HSE with 34.5% exact exchange and spin–orbit coupling puts the Te–Te pair of CdTe's Cd vacancy 0.52 eV under the tetrahedral form (Kavanagh et al., arXiv:2103.00984).", "This functional tends to spread holes that may really be localised, with a distortion and a deep level, and no starting structure was made to localise a single one.", "Only the neutral defect was calculated, though in a crystal with a gap a charged one may cost less.", "The remaining notes are on the crystal's structure and ground state.", "The gap in r²SCAN is typically 20 to 30% too narrow, by our tests."], "caution": "Some of these results are doubtful; see the notes after them.", "values": {"formation_energy_with_its_atom_put_in_its_element_eV": 3.4, "the_same_with_no_atom_moved_eV": 3.77, "element_as": "hcp Cd (space group P6_3/mmc)", "change_of_net_moment_muB": null}, "structure": {"cell": {"a": 11.452}, "sites": [["Cd", "4a", 0, 0, 0], ["Zn", "4b", 0.5, 0.5, 0.5], ["Zn", "24g", 0.0007, 0.25, 0.25], ["Se", "16e", 0.3749, 0.3749, 0.3749], ["Se", "16e", 0.8692, 0.8692, 0.8692]], "relaxed_in": "r²SCAN", "starting_structure": "an ordered model of a disordered alloy, made by putting other elements into a structure from the Materials Project or the Crystallography Open Database and relaxing it with the learned potential PET-OMat"}, "ground_state": {"method": "r²SCAN", "program": "dft", "energy_above_hull_meV_per_atom": 12, "magnetic_order": "none"}, "notes_on_the_results": {"notes": ["The energy with no atom moved is rough, since it adds the gain by relaxing as found on the relaxation's coarser k-points.", "Relaxing moves the nearest atoms: 4 Se by 0.28 Å inwards.", "It has a moment of 1.28 μB. This cell's electrons don't divide between the spins in whole numbers, as a lone defect's would, so its moment is unsure. The crystal's gap in r²SCAN is 1.68 eV, and the vacancy leaves 2.0 holes in the valence band or near it.", "The final run's finer k-points raised the vacancy's energy by 0.11 eV, which is included. A learned potential (PET-OMat) gave DFT its first guess, and found no other low minimum by pushing the atoms around this vacancy. A further starting structure for DFT had a new bond between two of the vacancy's anions. That gave no clearly lower form. Also relaxed: the same site from a starting structure with bonded anions, 0.22 eV higher (its largest move is Se's 0.90 Å and its shortest new contact is Se–Se at 2.43 Å)."]}, "run_times": {"this_property": ["The learned potential PET-OMat, relaxations of a supercell with a vacancy (63 atoms, 1 defect position): 23 s on 16 vCPUs (AMD EPYC).", "r²SCAN relaxation in a fixed cell, 4 runs (4 k-points): from 20 s (64 atoms, 4 steps) to 39 s (63 atoms, 6 steps) on 16 vCPUs (AMD EPYC), summing to 1.9 min.", "r²SCAN single point, 5 runs: from 8 s (16 atoms, 16 k-points) to 89 s (63 atoms, 4 k-points, spin-polarised) on 4 vCPUs (AMD EPYC), summing to 4.2 min.", "r²SCAN single point, 3 runs (63 atoms, spin-polarised): from 36 s (4 k-points) to 60 s (3×3×3 k-mesh) on 16 vCPUs (AMD EPYC), summing to 2.2 min.", "Together these used 90 vCPU-minutes.", "Its runs, timed or not, include those on the perfect crystal, but not any shared ones behind its element's energy."]}}